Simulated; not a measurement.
{"material": "amorphous Si₀.₆Al₀.₄O₁.₈ on InAs", "family": "amorphous insulators on silicon, germanium and other cubic channels", "design": {"channel": "InAs", "host": "Si", "guest": "Al", "share": 0.4, "nitrogen": 0}, "what": "one periodic stack of amorphous Si₀.₆Al₀.₄O₁.₈ and InAs(001), with two interfaces", "formula": "Al26In48As40O129Si39", "method": "A stack is periodic, with two abrupt interfaces on InAs(001), and has no native oxide, interlayer, hydrogen or fixed charge. Both of the channel's faces end in In. The insulator has just enough extra anions to take the electrons of the faces' cut bonds. The insulator was melted and quenched between the faces by the learned potential PET-MAD, with every mass set to 25 u, under restraints that keep the channel whole, its back bonds free of anions, the anions apart and the film unpolarised. Then r²SCAN relaxed it for up to about eight steps at one k-point, with the channel's inner planes held, and lined up the two sides by the potentials at their atoms. The insulator's edges are medians over 6 cells of the glass alone, which PET-MAD quenched and r²SCAN relaxed. They are from PBE0 with 1/ε∞ of exact exchange, in one snapshot of PET-MAD's zero-point and 300 K vibrations. The channel's edges are HSE06's at r²SCAN's lattice, with the valence edge raised as spin–orbit coupling raises r²SCAN's. The code is our DFT code, but for the channel's lattice and spin–orbit shift and the glass's ε∞, which are VASP's.", "check_against_measurements": {"summary": "This method failed its check, against internal photoemission from one group on 12 channels and photoemission from seven groups on silicon. Between channels, a change in the insulator's conduction edge over the channel's valence edge was 0.68 eV off (root mean square), where 0.5 was allowed and predicting no change gives 0.70. A change of insulator was 0.69 eV off for electrons, against 0.64, and 0.87 for holes, against 0.92. Without silica, both were about twice as far off as predicting no change. Against internal photoemission, the conduction edges of insulators other than silica lay 0.5 eV too low on silicon, on average, and 0.5 eV too high on germanium. Barriers for holes were 0.7 eV too high on average, and Al₂O₃'s and HfO₂'s on silicon 0.9 to 2.3 eV too high. Nine of the alloy channels weren't compared, SiGe among them. The channel's gap, which the barrier for electrons subtracts, is unchecked, as are the density, the permittivity and the bonds.", "properties": {}}, "caveats": ["The potential feels no long-range field, and it sets where the ions near the interface end up, and so the interface's dipole. Melting eight pairs again in r²SCAN moved their mean barriers by up to 0.7 eV, and the standard errors leave that out.", "A stack has a gap if r²SCAN gives it over 0.3 eV at its one k-point. The others are averaged in, and the mean is unsound if they are the majority.", "By our own rule, a cell is partly crystallised if its cations' strongest Bragg peak is over half a perfect crystal's. Glassy ones have 0.15 to 0.4 of it, and some lie between.", "The hybrid's gaps of these glasses can miss those of real films by about 2 eV either way. Silica's is 9.9 eV against a measured 8.9 (Afanas'ev and Stesmans, 2000)."], "this_stack": {"electron_barrier_ev": 5.136, "hole_barrier_ev": 3.337, "r2scan_gap_at_one_k_point_ev": 1.156}, "mean_of_all_stacks": {"electron_barrier_ev": 5.133, "hole_barrier_ev": 3.338, "percent_with_a_gap": 90.0}, "partly_crystallised": false, "strongest_bragg_peak_of_the_cations": 0.19, "mean_atom_of_the_channel_faces": {"bonds_to_insulator_anions": 2.438, "bonds_to_insulator_cations": 0.375, "bonds_along_the_face": 0.0, "share_with_under_four_bonds": 0.188}, "largest_force_left_ev_angstrom": 0.096, "quench_ps": 13.8, "structure_from_learned_potential": {"lattice_angstrom": [[12.219, 0.0, 0.0], [0.0, 12.219, 0.0], [0.0, 0.0, 36.012]], "sites_fractional": [["In", 0.0353, 0.0282, 0.4123], ["In", 0.2376, 0.2444, 0.4297], ["In", 0.0196, 0.5506, 0.428], ["In", 0.2315, 0.732, 0.4225], ["In", 0.4858, 0.9949, 0.4193], ["In", 0.7251, 0.2227, 0.427], ["In", 0.5403, 0.5603, 0.4169], ["In", 0.7574, 0.7698, 0.4213], ["As", 0.1178, 0.3792, 0.3857], ["As", 0.3736, 0.1403, 0.3833], ["As", 0.1492, 0.8809, 0.3753], ["As", 0.3762, 0.6314, 0.3791], ["As", 0.6276, 0.3807, 0.3869], ["As", 0.8742, 0.139, 0.3821], ["As", 0.628, 0.8862, 0.3801], ["As", 0.8714, 0.6263, 0.3815], ["In", 0.0053, 0.2592, 0.3394], ["In", 0.2642, 0.013, 0.3367], ["In", 0.0036, 0.758, 0.3404], ["In", 0.2468, 0.493, 0.3404], ["In", 0.5031, 0.2577, 0.3398], ["In", 0.7594, 0.0068, 0.3388], ["In", 0.5041, 0.756, 0.3381], ["In", 0.7523, 0.4974, 0.3392], ["As", 0.125, 0.125, 0.2969], ["As", 0.375, 0.375, 0.2969], ["As", 0.125, 0.625, 0.2969], ["As", 0.375, 0.875, 0.2969], ["As", 0.625, 0.125, 0.2969], ["As", 0.875, 0.375, 0.2969], ["As", 0.625, 0.625, 0.2969], ["As", 0.875, 0.875, 0.2969], ["In", 0.0, 0.0, 0.2545], ["In", 0.25, 0.25, 0.2545], ["In", 0.0, 0.5, 0.2545], ["In", 0.25, 0.75, 0.2545], ["In", 0.5, 0.0, 0.2545], ["In", 0.75, 0.25, 0.2545], ["In", 0.5, 0.5, 0.2545], ["In", 0.75, 0.75, 0.2545], ["As", 0.125, 0.375, 0.2121], ["As", 0.375, 0.125, 0.2121], ["As", 0.125, 0.875, 0.2121], ["As", 0.375, 0.625, 0.2121], ["As", 0.625, 0.375, 0.2121], ["As", 0.875, 0.125, 0.2121], ["As", 0.625, 0.875, 0.2121], ["As", 0.875, 0.625, 0.2121], ["In", 0.0, 0.25, 0.1696], ["In", 0.25, 0.0, 0.1696], ["In", 0.0, 0.75, 0.1696], ["In", 0.25, 0.5, 0.1696], ["In", 0.5, 0.25, 0.1696], ["In", 0.75, 0.0, 0.1696], ["In", 0.5, 0.75, 0.1696], ["In", 0.75, 0.5, 0.1696], ["As", 0.125, 0.125, 0.1272], ["As", 0.375, 0.375, 0.1272], ["As", 0.125, 0.625, 0.1272], ["As", 0.375, 0.875, 0.1272], ["As", 0.625, 0.125, 0.1272], ["As", 0.875, 0.375, 0.1272], ["As", 0.625, 0.625, 0.1272], ["As", 0.875, 0.875, 0.1272], ["In", 0.9895, 0.0106, 0.0883], ["In", 0.2478, 0.254, 0.0839], ["In", 0.9971, 0.5034, 0.0827], ["In", 0.2426, 0.756, 0.0894], ["In", 0.5086, 0.0014, 0.0818], ["In", 0.745, 0.255, 0.0854], ["In", 0.4969, 0.5049, 0.0875], ["In", 0.7461, 0.7553, 0.0834], ["As", 0.1175, 0.3701, 0.0367], ["As", 0.3919, 0.1502, 0.0422], ["As", 0.1186, 0.883, 0.0531], ["As", 0.375, 0.6417, 0.0484], ["As", 0.6212, 0.3875, 0.0446], ["As", 0.8678, 0.1272, 0.0444], ["As", 0.6343, 0.8801, 0.0364], ["As", 0.88, 0.6395, 0.0401], ["In", 0.0089, 0.2079, 0.9956], ["In", 0.2618, 0.9974, 0.0172], ["In", 0.0039, 0.7841, 0.002], ["In", 0.2792, 0.4906, 0.012], ["In", 0.4912, 0.2948, 0.9963], ["In", 0.7956, 0.9872, 0.9921], ["In", 0.4636, 0.7849, 0.0028], ["In", 0.7426, 0.5142, 0.0036], ["O", 0.3128, 0.1097, 0.942], ["Al", 0.3881, 0.5446, 0.7816], ["Si", 0.7447, 0.5464, 0.8337], ["O", 0.5803, 0.303, 0.8717], ["O", 0.1958, 0.5617, 0.4351], ["O", 0.5128, 0.0969, 0.9135], ["O", 0.4273, 0.1885, 0.4895], ["Al", 0.4878, 0.5383, 0.9464], ["O", 0.3044, 0.0722, 0.6452], ["Si", 0.1938, 0.1536, 0.6343], ["O", 0.7176, 0.7547, 0.9226], ["Si", 0.7707, 0.0239, 0.5994], ["Si", 0.1634, 0.832, 0.9335], ["Al", 0.5432, 0.565, 0.6359], ["O", 0.6204, 0.3284, 0.5883], ["Al", 0.346, 0.7113, 0.831], ["Al", 0.5934, 0.7287, 0.4964], ["O", 0.1047, 0.2273, 0.9385], ["O", 0.7915, 0.1843, 0.7713], ["O", 0.5121, 0.4802, 0.6729], ["Si", 0.6855, 0.1682, 0.7993], ["O", 0.8447, 0.4836, 0.6825], ["Si", 0.1376, 0.1805, 0.5516], ["O", 0.6141, 0.8168, 0.8223], ["Si", 0.6502, 0.7534, 0.7096], ["Al", 0.1596, 0.9182, 0.813], ["O", 0.4943, 0.6771, 0.6029], ["O", 0.8681, 0.7862, 0.4681], ["O", 0.9354, 0.0818, 0.8131], ["O", 0.137, 0.0922, 0.9924], ["O", 0.8856, 0.9598, 0.5958], ["O", 0.1646, 0.5609, 0.5114], ["Al", 0.2069, 0.4688, 0.471], ["O", 0.7754, 0.1515, 0.6078], ["O", 0.7713, 0.2166, 0.8351], ["O", 0.5148, 0.8374, 0.9202], ["O", 0.5614, 0.3027, 0.9454], ["Si", 0.979, 0.8309, 0.4472], ["O", 0.9535, 0.5906, 0.4903], ["O", 0.2378, 0.4934, 0.6634], ["O", 0.2106, 0.8868, 0.6939], ["O", 0.3882, 0.2662, 0.9004], ["Si", 0.4986, 0.3358, 0.9074], ["Si", 0.4755, 0.8121, 0.6005], ["O", 0.0259, 0.6778, 0.7951], ["O", 0.7405, 0.6458, 0.503], ["Al", 0.1564, 0.0123, 0.4888], ["Al", 0.9405, 0.3464, 0.5691], ["O", 0.5434, 0.023, 0.5148], ["Si", 0.3886, 0.1324, 0.9065], ["O", 0.1508, 0.7767, 0.9736], ["O", 0.7453, 0.1631, 0.9036], ["Al", 0.749, 0.2822, 0.5949], ["Si", 0.5508, 0.5449, 0.7093], ["O", 0.154, 0.1065, 0.4489], ["O", 0.5052, 0.8651, 0.6396], ["Al", 0.4608, 0.5851, 0.565], ["O", 0.3435, 0.0721, 0.87], ["O", 0.7629, 0.5483, 0.5659], ["Si", 0.8626, 0.4368, 0.9369], ["Si", 0.7269, 0.6214, 0.9195], ["Si", 0.8801, 0.1969, 0.8055], ["O", 0.7996, 0.2846, 0.473], ["Si", 0.0421, 0.306, 0.9083], ["Al", 0.0178, 0.9263, 0.8963], ["Si", 0.5481, 0.139, 0.493], ["O", 0.4292, 0.3391, 0.5488], ["Al", 0.3267, 0.3363, 0.7974], ["O", 0.1239, 0.683, 0.6808], ["O", 0.3496, 0.8262, 0.5895], ["O", 0.8403, 0.5719, 0.9367], ["Al", 0.1518, 0.3841, 0.6733], ["Si", 0.5902, 0.7173, 0.7952], ["O", 0.879, 0.5676, 0.7488], ["O", 0.232, 0.6572, 0.615], ["O", 0.4611, 0.6784, 0.801], ["Si", 0.4897, 0.3417, 0.5887], ["O", 0.8716, 0.5443, 0.8203], ["O", 0.7697, 0.6945, 0.7035], ["Al", 0.1739, 0.1002, 0.9456], ["O", 0.5478, 0.8681, 0.5686], ["O", 0.3175, 0.6959, 0.6822], ["O", 0.0504, 0.9275, 0.4668], ["O", 0.3472, 0.6079, 0.5392], ["Si", 0.9562, 0.9509, 0.8149], ["Si", 0.7337, 0.308, 0.5105], ["O", 0.2823, 0.945, 0.4966], ["O", 0.1029, 0.0703, 0.6497], ["O", 0.2262, 0.793, 0.8217], ["O", 0.0303, 0.4161, 0.6502], ["O", 0.8841, 0.1333, 0.9599], ["O", 0.184, 0.7486, 0.5524], ["Al", 0.094, 0.2764, 0.8326], ["O", 0.2682, 0.7353, 0.4841], ["O", 0.3656, 0.9045, 0.9879], ["O", 0.6985, 0.9643, 0.6312], ["O", 0.0678, 0.4242, 0.4761], ["O", 0.4387, 0.4253, 0.8112], ["O", 0.1575, 0.8657, 0.6164], ["O", 0.6669, 0.9414, 0.8804], ["O", 0.2891, 0.4404, 0.7624], ["O", 0.81, 0.302, 0.5482], ["Si", 0.6917, 0.5499, 0.529], ["Al", 0.5635, 0.3625, 0.8242], ["O", 0.4628, 0.7933, 0.5013], ["O", 0.7923, 0.3895, 0.9031], ["Si", 0.7946, 0.5648, 0.7143], ["O", 0.4764, 0.4654, 0.9055], ["Si", 0.4048, 0.7605, 0.9148], ["O", 0.4726, 0.5442, 0.7438], ["O", 0.6329, 0.2221, 0.5134], ["Al", 0.4316, 0.135, 0.6436], ["O", 0.1303, 0.9709, 0.9273], ["O", 0.3806, 0.8664, 0.4383], ["Al", 0.8728, 0.7012, 0.5071], ["Si", 0.2145, 0.7594, 0.7045], ["O", 0.6404, 0.8778, 0.6942], ["O", 0.9171, 0.8835, 0.4114], ["O", 0.6762, 0.9651, 0.9461], ["Al", 0.8835, 0.8288, 0.5805], ["Al", 0.7297, 0.2996, 0.8739], ["Si", 0.9114, 0.4602, 0.6444], ["O", 0.1782, 0.3227, 0.796], ["O", 0.208, 0.2677, 0.654], ["O", 0.6748, 0.5143, 0.724], ["Si", 0.7815, 0.6156, 0.6056], ["O", 0.4787, 0.4782, 0.5979], ["O", 0.1612, 0.1583, 0.8454], ["O", 0.403, 0.7073, 0.8746], ["Si", 0.8745, 0.1287, 0.9151], ["O", 0.934, 0.7693, 0.5422], ["O", 0.4438, 0.2527, 0.6183], ["O", 0.2621, 0.0106, 0.8064], ["O", 0.9913, 0.4065, 0.9325], ["O", 0.9005, 0.8765, 0.973], ["O", 0.0268, 0.2417, 0.5638], ["O", 0.6583, 0.0458, 0.8101], ["O", 0.102, 0.3536, 0.8731], ["O", 0.5352, 0.0626, 0.6641], ["O", 0.5964, 0.1139, 0.4502], ["Si", 0.0345, 0.5061, 0.5106], ["Si", 0.6444, 0.8624, 0.9175], ["Si", 0.2267, 0.6208, 0.659], ["O", 0.5677, 0.606, 0.5314], ["O", 0.2749, 0.603, 0.8073], ["O", 0.6088, 0.6832, 0.4483], ["O", 0.7869, 0.7451, 0.6], ["O", 0.8993, 0.573, 0.6206], ["Al", 0.6443, 0.0636, 0.9096], ["O", 0.6688, 0.6137, 0.8051], ["Al", 0.7016, 0.9237, 0.8307], ["O", 0.3053, 0.367, 0.4711], ["Si", 0.2423, 0.6683, 0.5235], ["Si", 0.2806, 0.1147, 0.8325], ["O", 0.9027, 0.0086, 0.9006], ["O", 0.1108, 0.0706, 0.5287], ["Si", 0.2269, 0.7762, 0.5951], ["O", 0.4184, 0.4548, 0.981], ["O", 0.6831, 0.4326, 0.5093], ["O", 0.0647, 0.7942, 0.9067], ["O", 0.0428, 0.9138, 0.7836], ["O", 0.8402, 0.8949, 0.8232], ["O", 0.8598, 0.367, 0.6126], ["O", 0.3566, 0.2086, 0.8134], ["Si", 0.5961, 0.946, 0.6582], ["O", 0.289, 0.8221, 0.9194], ["O", 0.6346, 0.5706, 0.9495], ["Si", 0.1548, 0.4092, 0.7608], ["O", 0.2044, 0.1567, 0.5897], ["O", 0.7228, 0.5964, 0.8755], ["O", 0.9433, 0.2236, 0.8939], ["O", 0.2127, 0.7347, 0.7477], ["Si", 0.357, 0.846, 0.4826], ["O", 0.8269, 0.3935, 0.9773], ["O", 0.1278, 0.3655, 0.7209], ["O", 0.9665, 0.2901, 0.8108], ["O", 0.0585, 0.7271, 0.4389], ["Si", 0.9567, 0.5703, 0.7854], ["Al", 0.3481, 0.2866, 0.5131], ["O", 0.5628, 0.6702, 0.6893], ["Si", 0.6181, 0.9339, 0.5375], ["O", 0.0591, 0.4856, 0.7775], ["O", 0.6821, 0.5758, 0.6304], ["Al", 0.1662, 0.6921, 0.7902], ["O", 0.6167, 0.7544, 0.753], ["O", 0.711, 0.0028, 0.5589], ["O", 0.2165, 0.2563, 0.526], ["O", 0.6695, 0.8452, 0.5094], ["O", 0.9932, 0.4634, 0.5489], ["Al", 0.1828, 0.9541, 0.6536], ["O", 0.05, 0.938, 0.8492], ["O", 0.4257, 0.6706, 0.9489], ["O", 0.6944, 0.4223, 0.834], ["O", 0.589, 0.2533, 0.7947]]}, "structure_after_r2scan": {"lattice_angstrom": [[12.219, 0.0, 0.0], [0.0, 12.219, 0.0], [0.0, 0.0, 36.012]], "sites_fractional": [["In", 0.0261, 0.0087, 0.4137], ["In", 0.2326, 0.2222, 0.4311], ["In", 0.0155, 0.5313, 0.4274], ["In", 0.2258, 0.7132, 0.4237], ["In", 0.4734, 0.9737, 0.4201], ["In", 0.7153, 0.2002, 0.4274], ["In", 0.5325, 0.5428, 0.4169], ["In", 0.7506, 0.7542, 0.4217], ["As", 0.1163, 0.3642, 0.3859], ["As", 0.3703, 0.1273, 0.3838], ["As", 0.1452, 0.8674, 0.3763], ["As", 0.3713, 0.6203, 0.3788], ["As", 0.6254, 0.3669, 0.3873], ["As", 0.8703, 0.1267, 0.3827], ["As", 0.6227, 0.875, 0.3808], ["As", 0.868, 0.6148, 0.3813], ["In", 0.9981, 0.2512, 0.3396], ["In", 0.2559, 0.0048, 0.3376], ["In", 0.997, 0.7509, 0.3408], ["In", 0.2409, 0.4852, 0.3405], ["In", 0.4978, 0.2512, 0.3405], ["In", 0.7523, 0.9993, 0.3393], ["In", 0.4979, 0.749, 0.3385], ["In", 0.746, 0.4905, 0.3395], ["As", 0.125, 0.125, 0.2969], ["As", 0.375, 0.375, 0.2969], ["As", 0.125, 0.625, 0.2969], ["As", 0.375, 0.875, 0.2969], ["As", 0.625, 0.125, 0.2969], ["As", 0.875, 0.375, 0.2969], ["As", 0.625, 0.625, 0.2969], ["As", 0.875, 0.875, 0.2969], ["In", 0.0, 0.0, 0.2545], ["In", 0.25, 0.25, 0.2545], ["In", 0.0, 0.5, 0.2545], ["In", 0.25, 0.75, 0.2545], ["In", 0.5, 0.0, 0.2545], ["In", 0.75, 0.25, 0.2545], ["In", 0.5, 0.5, 0.2545], ["In", 0.75, 0.75, 0.2545], ["As", 0.125, 0.375, 0.2121], ["As", 0.375, 0.125, 0.2121], ["As", 0.125, 0.875, 0.2121], ["As", 0.375, 0.625, 0.2121], ["As", 0.625, 0.375, 0.2121], ["As", 0.875, 0.125, 0.2121], ["As", 0.625, 0.875, 0.2121], ["As", 0.875, 0.625, 0.2121], ["In", 0.0, 0.25, 0.1696], ["In", 0.25, 0.0, 0.1696], ["In", 0.0, 0.75, 0.1696], ["In", 0.25, 0.5, 0.1696], ["In", 0.5, 0.25, 0.1696], ["In", 0.75, 0.0, 0.1696], ["In", 0.5, 0.75, 0.1696], ["In", 0.75, 0.5, 0.1696], ["As", 0.125, 0.125, 0.1272], ["As", 0.375, 0.375, 0.1272], ["As", 0.125, 0.625, 0.1272], ["As", 0.375, 0.875, 0.1272], ["As", 0.625, 0.125, 0.1272], ["As", 0.875, 0.375, 0.1272], ["As", 0.625, 0.625, 0.1272], ["As", 0.875, 0.875, 0.1272], ["In", 0.9918, 0.0089, 0.0865], ["In", 0.244, 0.2553, 0.0832], ["In", 0.0059, 0.495, 0.0834], ["In", 0.2449, 0.7542, 0.0867], ["In", 0.5031, 0.0019, 0.0824], ["In", 0.7457, 0.2521, 0.0846], ["In", 0.4995, 0.5033, 0.0852], ["In", 0.7487, 0.7501, 0.0834], ["As", 0.1088, 0.3608, 0.0348], ["As", 0.3828, 0.1444, 0.0416], ["As", 0.1289, 0.8917, 0.0502], ["As", 0.3749, 0.6357, 0.0442], ["As", 0.6228, 0.3804, 0.0411], ["As", 0.8563, 0.1149, 0.0435], ["As", 0.6307, 0.8771, 0.0382], ["As", 0.8901, 0.6327, 0.042], ["In", 0.9712, 0.204, 0.9902], ["In", 0.2553, 0.0094, 0.0053], ["In", 0.0018, 0.7877, 0.0047], ["In", 0.2648, 0.488, 0.0095], ["In", 0.4809, 0.284, 0.9962], ["In", 0.7784, 0.9707, 0.9903], ["In", 0.4655, 0.7872, 0.0017], ["In", 0.7784, 0.4859, 0.0071], ["O", 0.2724, 0.0719, 0.9424], ["Al", 0.3618, 0.5025, 0.7803], ["Si", 0.7164, 0.5014, 0.8328], ["O", 0.5436, 0.2543, 0.8702], ["O", 0.1931, 0.5408, 0.4365], ["O", 0.4719, 0.0428, 0.9112], ["O", 0.4157, 0.1587, 0.4889], ["Al", 0.444, 0.504, 0.9391], ["O", 0.2851, 0.0361, 0.6472], ["Si", 0.1745, 0.1154, 0.6344], ["O", 0.6998, 0.7159, 0.9216], ["Si", 0.7525, 0.9913, 0.6004], ["Si", 0.1426, 0.8128, 0.9311], ["Al", 0.524, 0.5309, 0.6369], ["O", 0.6062, 0.2924, 0.5906], ["Al", 0.319, 0.6774, 0.8276], ["Al", 0.5857, 0.7016, 0.4966], ["O", 0.0654, 0.2061, 0.93], ["O", 0.7471, 0.1309, 0.7688], ["O", 0.492, 0.4364, 0.6716], ["Si", 0.6454, 0.1245, 0.7988], ["O", 0.8321, 0.4478, 0.6817], ["Si", 0.1244, 0.1497, 0.5522], ["O", 0.5823, 0.7737, 0.8199], ["Si", 0.6256, 0.7106, 0.7075], ["Al", 0.1242, 0.8758, 0.8091], ["O", 0.4804, 0.6441, 0.6021], ["O", 0.8623, 0.7605, 0.4692], ["O", 0.8964, 0.0386, 0.812], ["O", 0.101, 0.0847, 0.9884], ["O", 0.863, 0.9204, 0.5956], ["O", 0.1501, 0.5345, 0.5116], ["Al", 0.1997, 0.4446, 0.4716], ["O", 0.7657, 0.118, 0.6098], ["O", 0.7365, 0.1792, 0.832], ["O", 0.4921, 0.7827, 0.9269], ["O", 0.5262, 0.2553, 0.9432], ["Si", 0.9718, 0.809, 0.4483], ["O", 0.9431, 0.5608, 0.4873], ["O", 0.2286, 0.4584, 0.6602], ["O", 0.1782, 0.8459, 0.6962], ["O", 0.3516, 0.218, 0.8994], ["Si", 0.4614, 0.2889, 0.9057], ["Si", 0.4615, 0.7787, 0.5988], ["O", 0.9966, 0.63, 0.7984], ["O", 0.7282, 0.6129, 0.5027], ["Al", 0.1496, 0.9889, 0.4893], ["Al", 0.9261, 0.3173, 0.5689], ["O", 0.5316, 0.9902, 0.5123], ["Si", 0.3498, 0.0856, 0.9057], ["O", 0.1397, 0.7694, 0.9729], ["O", 0.707, 0.1175, 0.9001], ["Al", 0.7358, 0.2474, 0.596], ["Si", 0.5291, 0.4987, 0.7086], ["O", 0.1498, 0.0835, 0.4494], ["O", 0.4844, 0.8321, 0.6383], ["Al", 0.4469, 0.5514, 0.5645], ["O", 0.2931, 0.0295, 0.8703], ["O", 0.742, 0.5114, 0.566], ["Si", 0.8312, 0.3933, 0.9346], ["Si", 0.6899, 0.5823, 0.9178], ["Si", 0.8401, 0.1507, 0.801], ["O", 0.7898, 0.2521, 0.4744], ["Si", 0.002, 0.2757, 0.8975], ["Al", 0.9884, 0.8908, 0.8935], ["Si", 0.537, 0.1098, 0.4927], ["O", 0.4203, 0.3048, 0.5492], ["Al", 0.2932, 0.2941, 0.7956], ["O", 0.1022, 0.6413, 0.6762], ["O", 0.3372, 0.7941, 0.5859], ["O", 0.7904, 0.5228, 0.9426], ["Al", 0.1355, 0.3542, 0.6684], ["Si", 0.5627, 0.6733, 0.7931], ["O", 0.8539, 0.5326, 0.7481], ["O", 0.2275, 0.6261, 0.614], ["O", 0.4328, 0.6362, 0.7978], ["Si", 0.4759, 0.3075, 0.5899], ["O", 0.8413, 0.4899, 0.8182], ["O", 0.7457, 0.6542, 0.7011], ["Al", 0.1301, 0.08, 0.9409], ["O", 0.5353, 0.8373, 0.568], ["O", 0.294, 0.6605, 0.684], ["O", 0.045, 0.9045, 0.4674], ["O", 0.3337, 0.5766, 0.5383], ["Si", 0.9199, 0.9079, 0.8123], ["Si", 0.7212, 0.2756, 0.5113], ["O", 0.2745, 0.9216, 0.4989], ["O", 0.0837, 0.0338, 0.6507], ["O", 0.1956, 0.7533, 0.818], ["O", 0.0182, 0.3939, 0.6447], ["O", 0.8511, 0.1058, 0.9554], ["O", 0.1675, 0.718, 0.5528], ["Al", 0.0556, 0.2294, 0.8226], ["O", 0.258, 0.7124, 0.4856], ["O", 0.3673, 0.9031, 0.9864], ["O", 0.6784, 0.9321, 0.632], ["O", 0.0618, 0.3953, 0.4752], ["O", 0.405, 0.3823, 0.8102], ["O", 0.1494, 0.8329, 0.6178], ["O", 0.6307, 0.8934, 0.8801], ["O", 0.2594, 0.4024, 0.7614], ["O", 0.796, 0.2683, 0.549], ["Si", 0.676, 0.517, 0.5282], ["Al", 0.5279, 0.3193, 0.8241], ["O", 0.455, 0.7659, 0.5013], ["O", 0.7416, 0.339, 0.9085], ["Si", 0.7737, 0.5262, 0.7126], ["O", 0.4332, 0.4159, 0.9017], ["Si", 0.3724, 0.7257, 0.9127], ["O", 0.4516, 0.4947, 0.7434], ["O", 0.6203, 0.1903, 0.5144], ["Al", 0.4122, 0.0994, 0.6441], ["O", 0.097, 0.9474, 0.9235], ["O", 0.369, 0.8447, 0.4399], ["Al", 0.8611, 0.6681, 0.5062], ["Si", 0.183, 0.7166, 0.7039], ["O", 0.6159, 0.8358, 0.6933], ["O", 0.9078, 0.867, 0.4138], ["O", 0.6482, 0.9258, 0.9455], ["Al", 0.8586, 0.7894, 0.5806], ["Al", 0.6931, 0.2569, 0.873], ["Si", 0.8958, 0.4315, 0.6426], ["O", 0.1468, 0.2701, 0.7872], ["O", 0.1873, 0.2324, 0.6521], ["O", 0.6551, 0.4719, 0.7221], ["Si", 0.7576, 0.5809, 0.6052], ["O", 0.4635, 0.4447, 0.5979], ["O", 0.1178, 0.1145, 0.8404], ["O", 0.3803, 0.6922, 0.87], ["Si", 0.8385, 0.0924, 0.9107], ["O", 0.917, 0.7262, 0.5443], ["O", 0.4261, 0.2165, 0.6185], ["O", 0.2273, 0.9695, 0.8039], ["O", 0.9517, 0.385, 0.9169], ["O", 0.8832, 0.8554, 0.9746], ["O", 0.018, 0.2166, 0.5652], ["O", 0.6177, 0.0053, 0.8132], ["O", 0.0621, 0.3145, 0.8612], ["O", 0.5132, 0.026, 0.6654], ["O", 0.5865, 0.0908, 0.4498], ["Si", 0.0218, 0.4759, 0.5089], ["Si", 0.6188, 0.8188, 0.9186], ["Si", 0.2127, 0.5859, 0.6571], ["O", 0.553, 0.5738, 0.5302], ["O", 0.2493, 0.5622, 0.8073], ["O", 0.6033, 0.6668, 0.4476], ["O", 0.7557, 0.7103, 0.5984], ["O", 0.8778, 0.5454, 0.62], ["Al", 0.6063, 0.018, 0.9081], ["O", 0.6392, 0.5698, 0.8051], ["Al", 0.6664, 0.8806, 0.8303], ["O", 0.2963, 0.3406, 0.473], ["Si", 0.2291, 0.6406, 0.5239], ["Si", 0.2405, 0.0725, 0.8309], ["O", 0.8727, 0.9724, 0.8979], ["O", 0.0924, 0.0445, 0.5279], ["Si", 0.2159, 0.7457, 0.5946], ["O", 0.3958, 0.4283, 0.9791], ["O", 0.6696, 0.3995, 0.5085], ["O", 0.0441, 0.7641, 0.9064], ["O", 0.0057, 0.8728, 0.7804], ["O", 0.8043, 0.8519, 0.8215], ["O", 0.8445, 0.3368, 0.6122], ["O", 0.3191, 0.169, 0.8146], ["Si", 0.5751, 0.9104, 0.6582], ["O", 0.2683, 0.8069, 0.9168], ["O", 0.5816, 0.5451, 0.939], ["Si", 0.1266, 0.37, 0.7563], ["O", 0.1881, 0.1138, 0.5899], ["O", 0.7113, 0.5544, 0.8746], ["O", 0.8995, 0.1905, 0.8876], ["O", 0.1704, 0.6809, 0.746], ["Si", 0.348, 0.8217, 0.4845], ["O", 0.8468, 0.3498, 0.9775], ["O", 0.1015, 0.3391, 0.7152], ["O", 0.9293, 0.2428, 0.8003], ["O", 0.0522, 0.7072, 0.4381], ["Si", 0.9288, 0.5251, 0.7851], ["Al", 0.338, 0.2556, 0.5139], ["O", 0.5383, 0.6251, 0.6875], ["Si", 0.6053, 0.9052, 0.5374], ["O", 0.032, 0.442, 0.7759], ["O", 0.6629, 0.5371, 0.6311], ["Al", 0.1358, 0.6443, 0.7903], ["O", 0.5927, 0.7069, 0.751], ["O", 0.6892, 0.9814, 0.5601], ["O", 0.2084, 0.2227, 0.5276], ["O", 0.6633, 0.816, 0.5109], ["O", 0.9733, 0.4332, 0.5464], ["Al", 0.1646, 0.9187, 0.6559], ["O", 0.0157, 0.8939, 0.8459], ["O", 0.3631, 0.622, 0.9406], ["O", 0.6591, 0.3801, 0.8361], ["O", 0.5517, 0.2124, 0.7935]]}, "definitions": "The barrier for holes is the channel's valence edge less the insulator's, and that for electrons is the insulator's conduction edge less the channel's. By our own rule, the glass's valence edge passes over one filled level for every 20 anions, which in oxides usually puts it 0.2 to 0.7 eV under the highest, and with nitrogen can put it further. Its conduction edge passes over up to as many empty levels that are spread over fewer than ten atoms.", "run_times": ["r²SCAN and HSE06 on the channel's crystal in our DFT code (8 atoms): 52 s on 16 vCPUs (AMD EPYC).", "melt, quench and vibrations of the glass with PET-MAD, 6 runs (112 atoms): 2,626 to 3,510 s each on 4 vCPUs (AMD EPYC).", "r²SCAN relaxation of the glass in our DFT code, 6 runs (112 atoms): 91 to 248 s each on 16 vCPUs (AMD EPYC, Intel Xeon).", "levels of the glass in our DFT code, once with HSE06 and twice with dielectric-dependent PBE0, 6 runs (112 atoms): 170 to 353 s each on 16 vCPUs (AMD EPYC, Intel Xeon).", "melt and quench of the insulator on the channel with PET-MAD, 10 runs (282 atoms): 1,444 to 2,206 s each on 16 vCPUs (AMD EPYC).", "r²SCAN relaxation of the stack in our DFT code, 10 runs (282 atoms): 277 to 1,041 s each on 16 vCPUs (AMD EPYC, Intel Xeon)."]}